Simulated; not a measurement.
{"formula": "CuRh2O6", "space_group": "P4_2/mnm", "property": "altermagnetism and spin splitting", "method": {"name": "r²SCAN+U (U = 3 eV on Cu)", "program": "dft", "known_error": "Its classing of a given order agreed with a second analysis for all 137 antiferromagnets in our tests, so it is as sure as the calculated order and structure."}, "notes": ["The remaining notes are on the crystal's structure and ground state.", "r²SCAN+U can choose the wrong magnetic order, or give one to a crystal that really has none.", "Where Cu is beyond divalent, the gap and the moments can be false: r²SCAN with a U gave both to LaCuO₃, whose films are paramagnetic metals (Wang et al., arXiv:2504.07369, 2025)."], "caution": "The crystal's structure or ground state is in some doubt; see the notes after the results.", "structure": {"cell": {"a": 4.475, "c": 9.153}, "sites": [["Cu", "2a", 0, 0, 0], ["Rh", "4e", 0, 0, 0.333], ["O", "4f", 0.3078, 0.3078, 0], ["O", "8j", 0.3031, 0.3031, 0.3326]], "relaxed_in": "r²SCAN+U (U = 3 eV on Cu)", "starting_structure": "a calculated one from the Open Quantum Materials Database"}, "values": {"is_altermagnet": false, "largest_spin_moment_within_a_sphere_μB": 0.89, "best_other_order_less_best_altermagnet_meV_per_magnetic_atom": -14}, "ground_state": {"method": "r²SCAN+U", "program": "dft", "energy_above_hull_meV_per_atom": 81, "magnetic_order": "antiferromagnetic"}, "notes_on_the_results": {"notes": ["In the calculated order, spins are parallel out to 3.06 Å, and opposed in half of the Rh–Rh pairs at 3.51 Å and in half of the Cu–Rh pairs at 3.51 Å. The real crystal's pattern can be another.", "It isn't an altermagnet, since a translation takes one spin's atoms to the other's, which makes the two spins' bands the same at every k-point. Of the orders that were searched, the best altermagnet lies 14 meV per Cu or Rh atom higher. That compares the best order of each sort on the structure and k-points of the search's rougher runs, and so leaves out what each gains by relaxing.", "The remaining notes are on the crystal's structure and ground state.", "In its magnetic order, a distortion strains the crystal by up to 1.0% and shifts atoms by up to 0.07 Å, which is averaged out in the structure that is given.", "The crystal has moments on Rh, which has no U, and in our tests on such compounds so narrow a gap in r²SCAN+U was typically a seventh of HSE06's.", "The ground state leaves out spin–orbit coupling, which is strong on Rh, and can change or remove the moments, and with them the order and any gap."]}}